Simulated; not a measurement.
{"formula": "MgGe(SO4)3", "space_group": "R3c", "property": "band gap under pressure", "method": {"name": "r²SCAN, from cells of slightly less and more volume with the shape and atoms relaxed, at 0 K", "program": "dft", "known_error": "In our tests of r²SCAN on nine mostly stiff crystals without moments, the gap's dE/d ln V was on average 1.0 eV from the measured one and its dE/dP 7 meV per GPa, though a soft crystal's error per GPa can be many times that."}, "notes": ["The remaining notes are on the crystal's structure and ground state.", "The gap in r²SCAN is typically 20 to 30% too narrow, by our tests."], "caution": "The crystal's structure or ground state is in some doubt; see the notes after the results.", "structure": {"cell": {"a": 8.139, "c": 22.682}, "sites": [["Mg", "6a", 0, 0, 0.0018], ["Ge", "6a", 0, 0, 0.2024], ["S", "18b", 0.0625, 0.3688, 0.2724], ["O", "18b", 0.0537, 0.2137, 0.5592], ["O", "18b", 0.0902, 0.207, 0.2543], ["O", "18b", 0.1009, 0.463, 0.6242], ["O", "18b", 0.1988, 0.4431, 0.3247]], "relaxed_in": "r²SCAN", "starting_structure": "a calculated one from the Materials Project"}, "values": {"gap_slope_with_pressure_meV_per_GPa": 183, "gap_slope_with_log_volume_eV": -12.3, "least_direct_gap_slope_with_log_volume_eV": -12.3, "hydrostatic_bulk_modulus_GPa": 67.4}, "ground_state": {"method": "r²SCAN", "program": "dft", "energy_above_hull_meV_per_atom": 3, "band_gap_eV": 3.62, "magnetic_order": "none"}, "notes_on_the_results": {"notes": ["With 2% less and more volume (steps of 0.02 in ln V), and the shape and atoms relaxed, the pressure changes by +1.29 and −1.41 GPa, which is a bulk modulus of 67.4 GPa. Each 1% of volume changes a by 0.65% and c by −0.30%.", "The r²SCAN gap changes by +243 meV when squeezed and by −251 meV when stretched, so dE/d ln V is −12.34 eV and dE/dP is 183.0 meV per GPa.", "The gap stays direct, so the least direct gap has nearly the same slope.", "The remaining notes are on the crystal's structure and ground state.", "The crystal's relaxation moved far from the starting structure."]}, "run_times": {"this_property": ["r²SCAN relaxation in a fixed cell, 7 runs (34 atoms, 108 k-points): from 16 s (3 steps) to 37 s (6 steps) on 16 vCPUs, summing to 2.6 min.", "r²SCAN single point with band energies, 3 runs (34 atoms, 25 k-points): from 8 s (bands at 13 k-points) to 12 s (bands at 24 k-points) on 16 vCPUs (AMD EPYC), summing to 31 s.", "Together these used 50 vCPU-minutes."]}}